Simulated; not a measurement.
{"formula": "ZnIn2SnCl6", "space_group": "P1", "property": "spin–orbit splittings at the band edges", "method": {"name": "r²SCAN with spin–orbit coupling", "program": "dft", "known_error": "In our tests on 11 semiconductors with no atom heavier than tellurium, r²SCAN's split-off energies were typically 5% under the measured ones (in Carrier and Wei, arXiv:cond-mat/0403409), while its gaps are usually too narrow, and its spin splittings have had only one test against measurement (Sakano et al., arXiv:1205.3005)."}, "notes": ["The bands, and so the gap, were made self-consistent with spin–orbit coupling, with no atom moved.", "Coordinates of k are in the reciprocal axes of the conventional cell.", "The remaining notes are on the crystal's structure and ground state.", "The gap of a halide in r²SCAN+rVV10 is typically 25 to 35% too narrow, by our tests."], "caution": "The crystal's structure or ground state is in some doubt; see the notes after the results.", "values": {"r²SCAN_gap_without_the_coupling_eV": 2.67, "r²SCAN_gap_with_the_coupling_eV": 2.58, "valence_top_at": "near k = (0.31, 0.02, 0.08)", "conduction_bottom_at": "near k = (0.58, 0.12, 0.33)", "valence_spin_splitting_meV": 14, "conduction_spin_splitting_meV": 140}, "structure": {"cell": {"a": 6.398, "b": 8.257, "c": 7.109, "alpha": 54.06, "beta": 68.64, "gamma": 75.66}, "sites": [["Zn", "1a", 0, 0, 0], ["In", "1a", 0.2829, 0.2296, 0.2118], ["In", "1a", 0.7211, 0.7794, 0.78], ["Sn", "1a", 0.4403, 0.5126, 0.387], ["Cl", "1a", 0.1096, 0.3202, 0.802], ["Cl", "1a", 0.0912, 0.8542, 0.3519], ["Cl", "1a", 0.1971, 0.8543, 0.8009], ["Cl", "1a", 0.7014, 0.1981, 0.4279], ["Cl", "1a", 0.6056, 0.5278, 0.6399], ["Cl", "1a", 0.6303, 0.9917, 0.0719]], "relaxed_in": "r²SCAN+rVV10", "starting_structure": "a calculated one from the Alexandria database"}, "ground_state": {"method": "r²SCAN+rVV10", "program": "dft", "energy_above_hull_meV_per_atom": 58, "magnetic_order": "none"}, "notes_on_the_results": {"notes": ["Without the coupling, neither edge is a threefold level that lies clear of the other bands, so no split-off energy is given.", "Spins at the valence edge: the band's two branches lie 14 meV apart, with their spins roughly along [3 −1 0]. The edge is a valley away from the k-points at which time reversal makes them meet, so it has no linear coefficient. Of such points the band comes nearest to the edge at the zone-boundary point k = (0.5, 0, 0), 24 meV lower, near which its branches part by 2αk, with α of 0.09 eV Å roughly along [1 −3 −1], under 0.05 roughly along [1 1 −2], and next to nothing at right angles to both.", "Spins at the conduction edge: the band's two branches lie 135 meV apart, with their spins roughly along [1 −1 −3]. The edge is a valley away from the k-points at which time reversal makes them meet, so it has no linear coefficient. Of such points the band comes nearest to the edge at the zone-boundary point k = (0.5, 0, 0.5), 100 meV higher, near which its branches part by 2αk, with α of 0.47 eV Å roughly along [2 1 −3], 0.18 roughly along [3 −1 1], and next to nothing at right angles to both.", "The remaining notes are on the crystal's structure and ground state.", "The crystal's relaxation moved far from the starting structure."]}, "run_times": {"this_property": ["r²SCAN single point (10 atoms, 36 k-points): 18 s on 4 vCPUs (Intel Xeon).", "r²SCAN single point (10 atoms, 144 k-points): 17 s on 16 vCPUs (Intel Xeon).", "r²SCAN single point with band energies, 2 runs (10 atoms, 36 k-points): 12 s (bands at 76 k-points) and 21 s (bands at 156 k-points) on 16 vCPUs (Intel Xeon).", "r²SCAN single point with band energies, 2 runs (10 atoms, 36 k-points): 19 s (bands at 15 k-points) and 25 s (bands at 30 k-points) on 4 vCPUs (Intel Xeon).", "r²SCAN+SOC single point with band energies (10 atoms, 36 k-points, with a search for the band edges over many further k-points): 58 s on 16 vCPUs (Intel Xeon).", "Together these used 33 vCPU-minutes."]}}